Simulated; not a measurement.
{"formula": "ScCrRh4Ga2", "space_group": "P4/mmm", "property": "orbital make-up of the electronic states", "method": {"name": "r²SCAN, with Löwdin's projections of the states", "program": "our DFT code", "known_error": "In our tests on 61 crystals, our DFT code and VASP agreed within 0.05 eV on a centre and 1 point on a share nine times in ten, but another choice of orbitals often changes a share by 10 to 60% of itself, and typically moves a centre by 0.1 eV, or by 0.3 for an early metal's d and 0.7 for a metal's p."}, "notes": ["Our DFT code projects the states on free atoms' orbitals, made orthogonal by Löwdin's method, and our own script averages over energy, so counts and shares are approximate.", "A shell's centre is the mean energy of the middle 80% of its filled states, over all its element's atoms, and its marks are the means around their 10% and 90% points. Its count includes its share of the bonds, so a formally empty shell has one too.", "Energies are from the Fermi level, and states are counted down to −12 eV, or −17 for Sc 3d, Cr 3d, Ga 4s and Ga 4p. A shell may have gaps between its marks, so its centre is a mean and needn't be a level. Weight in a distant band can pull a mark far out, and the centre too.", "Densities of states are of both spins, and are converged to about 5%, except beside narrow peaks and in dips. Those at the Fermi level are averaged over about 0.1 eV, so beside a steep edge they take in its tail.", "The rest of the states lies in shells that aren't named, such as most elements' outer s, or in no orbital, as between the atoms. Most metals' empty p shells aren't projected on, so their neighbours' counts and shares take in part of that weight.", "The d shell of Sc is wide enough to take in part of the neighbours' states, so its weight in the filled states and at the Fermi level can be too high.", "The remaining notes are on the crystal's structure and ground state.", "r²SCAN can give a metal moments that are too large, or that the real one lacks, and can choose the wrong order."], "structure": {"cell": {"a": 4.318, "c": 6.088}, "sites": [["Sc", "1a", 0, 0, 0], ["Cr", "1d", 0.5, 0.5, 0.5], ["Rh", "4i", 0, 0.5, 0.2595], ["Ga", "1b", 0, 0, 0.5], ["Ga", "1c", 0.5, 0.5, 0]], "relaxed_in": "r²SCAN", "starting_structure": "a calculated one from the Open Quantum Materials Database"}, "values": {"filled_shells": {"Sc 3d": {"electrons_per_atom": 1.8, "centre_eV": -3.0, "lower_mark_eV": -6.0, "upper_mark_eV": -1.0}, "Cr 3d": {"electrons_per_atom": 4.8, "centre_eV": -2.11, "lower_mark_eV": -4.7, "upper_mark_eV": -0.6}, "Rh 4d": {"electrons_per_atom": 8.4, "centre_eV": -2.95, "lower_mark_eV": -4.8, "upper_mark_eV": -1.4}, "Ga 4s": {"electrons_per_atom": 1.2, "centre_eV": -7.33, "lower_mark_eV": -8.8, "upper_mark_eV": -1.8}, "Ga 4p": {"electrons_per_atom": 2.2, "centre_eV": -3.83, "lower_mark_eV": -5.6, "upper_mark_eV": -1.1}}, "states_at_the_fermi_level_per_eV_per_atom": 0.46, "mean_states_per_eV_per_atom_in_ranges_from_the_fermi_level": {"−1.5 to 0 eV": 0.62, "−0.3 to 0 eV": 0.43, "0 to 0.3 eV": 0.41, "0 to 1.5 eV": 0.52}, "shares_at_the_fermi_level_percent": {"Rh 4d": 55, "Cr 3d": 35, "Ga 4p": 6, "Sc 3d": 2, "the rest": 2}, "states_at_the_fermi_level_per_eV_per_atom_of_its_element": {"Sc 3d": 0.088, "Cr 3d": 1.28, "Rh 4d": 0.51, "Ga 4s": 0.005, "Ga 4p": 0.1}}, "ground_state": {"method": "r²SCAN", "program": "our DFT code", "energy_above_hull_meV_per_atom": 0, "magnetic_order": "antiferromagnetic"}, "notes_on_the_results": {"notes": ["Within 1.5 eV of the Fermi level the density of states, per eV and atom and averaged over about 0.1 eV, is highest (1.25) at the lower end of that range. Within 1.5 eV of the Fermi level it is lowest (0.090) at −0.35 eV."]}, "run_times": {"this_property": ["Our DFT code, r²SCAN single point with density of states (16 atoms, 200 k-points, 1,500-point k-mesh for the density of states, spin-polarised): 94 s on 16 vCPUs (AMD EPYC)."]}}